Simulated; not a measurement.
{"formula": "C13H9IN2O6", "space_group": "P-1", "property": "orbital make-up of the electronic states", "method": {"name": "r²SCAN+rVV10, with Löwdin's projections of the states", "program": "our DFT code", "known_error": "In our tests on 61 crystals, our DFT code and VASP agreed within 0.05 eV on a centre and 1 point on a share nine times in ten, but another choice of orbitals often changes a share by 10 to 60% of itself, and typically moves a centre by 0.1 eV, or by 0.3 for an early metal's d and 0.7 for a metal's p."}, "notes": ["Our DFT code projects the states on free atoms' orbitals, made orthogonal by Löwdin's method, and our own script averages over energy, so counts and shares are approximate.", "A shell's centre is the mean energy of the middle 80% of its filled states, over all its element's atoms, and its marks are the means around their 10% and 90% points. Its count includes its share of the bonds, so a formally empty shell has one too.", "Energies are from the valence-band top, and states are counted down to −12 eV. A shell may have gaps between its marks, so its centre is a mean and needn't be a level. Weight in a distant band can pull a mark far out, and the centre too.", "The shares of the highest filled and the lowest empty state are means over any states that are degenerate with them. Those within 0.3 eV can differ, since a flatter band nearby can outweigh that state.", "The rest of the states lies in shells that aren't named, such as most elements' outer s, or in no orbital, as between the atoms.", "These states are calculated without spin–orbit coupling, which would split I 5p.", "The remaining notes are on the crystal's structure and ground state.", "In a crystal of molecules, the gap in r²SCAN+rVV10 was typically 35 to 45% narrower than by G₀W₀ in our tests.", "With spin–orbit coupling a gap in r²SCAN+rVV10 is usually too narrow, so it needn't be nearer the real one than the gap without."], "caution": "Some of these results are doubtful; see the notes after them.", "values": {"filled_shells": {"C 2p": {"electrons_per_atom": 2.6, "centre_eV": -5.14, "lower_mark_eV": -9.8, "upper_mark_eV": -1.4}, "H 1s": {"electrons_per_atom": 0.6, "centre_eV": -6.38, "lower_mark_eV": -10.5, "upper_mark_eV": -3.6}, "O 2p": {"electrons_per_atom": 4.6, "centre_eV": -3.32, "lower_mark_eV": -8.0, "upper_mark_eV": -0.8}, "N 2p": {"electrons_per_atom": 2.6, "centre_eV": -7.0, "lower_mark_eV": -9.9, "upper_mark_eV": -2.9}, "I 5p": {"electrons_per_atom": 4.8, "centre_eV": -1.27, "lower_mark_eV": -4.2, "upper_mark_eV": -0.2}}, "shares_within_0.3_eV_of_the_valence_band_top_percent": {"I 5p": 71, "C 2p": 21, "O 2p": 6, "N 2p": 1, "the rest": 1}, "shares_within_0.3_eV_of_the_conduction_band_bottom_percent": {"O 2p": 41, "C 2p": 31, "N 2p": 25, "the rest": 3}, "shares_of_the_highest_filled_state_percent": {"I 5p": 66, "C 2p": 30, "O 2p": 3, "the rest": 1}, "shares_of_the_lowest_empty_state_percent": {"O 2p": 41, "C 2p": 32, "N 2p": 24, "the rest": 3}}, "structure": {"cell": {"a": 7.909, "b": 8.318, "c": 11.524, "alpha": 89.35, "beta": 74.42, "gamma": 63.98}, "sites": [["C", "2i", 0.0013, 0.4315, 0.2985], ["C", "2i", 0.0071, 0.4493, 0.8015], ["C", "2i", 0.018, 0.2287, 0.9878], ["C", "2i", 0.0493, 0.9859, 0.697], ["C", "2i", 0.1285, 0.1193, 0.5185], ["C", "2i", 0.1367, 0.8676, 0.2666], ["C", "2i", 0.1497, 0.6138, 0.008], ["C", "2i", 0.1591, 0.5022, 0.0988], ["C", "2i", 0.1779, 0.2927, 0.7964], ["C", "2i", 0.1846, 0.9806, 0.5891], ["C", "2i", 0.1841, 0.1827, 0.8892], ["C", "2i", 0.1843, 0.7305, 0.3392], ["C", "2i", 0.3659, 0.0146, 0.8858], ["H", "2i", 0.0226, 0.1438, 0.0598], ["H", "2i", 0.0895, 0.8759, 0.7514], ["H", "2i", 0.0895, 0.6413, 0.505], ["H", "2i", 0.2198, 0.1244, 0.4313], ["H", "2i", 0.244, 0.8595, 0.1826], ["H", "2i", 0.293, 0.3794, 0.0911], ["H", "2i", 0.3075, 0.2563, 0.7197], ["H", "2i", 0.3256, 0.6119, 0.3161], ["H", "2i", 0.3649, 0.1221, 0.2138], ["O", "2i", 0.1334, 0.5044, 0.6015], ["O", "2i", 0.142, 0.2761, 0.2776], ["O", "2i", 0.3068, 0.6461, 0.8152], ["O", "2i", 0.3728, 0.9112, 0.962], ["O", "2i", 0.4695, 0.4207, 0.9007], ["O", "2i", 0.4851, 0.0076, 0.2095], ["N", "2i", 0.0523, 0.7422, 0.4442], ["N", "2i", 0.3212, 0.5572, 0.9009], ["I", "2i", 0.467, 0.7668, 0.5242]], "relaxed_in": "r²SCAN+rVV10", "starting_structure": "a measured one from the Crystallography Open Database"}, "ground_state": {"method": "r²SCAN+rVV10", "program": "our DFT code", "energy_above_hull_meV_per_atom": 330, "magnetic_order": "none"}, "notes_on_the_results": {"notes": ["What a shell has below the lowest energy that is counted, as in the 2s bands of N, O and F, is left out, so its count can be short. That limit may run through a band here, so the marks and centres of H 1s may depend on it."]}, "run_times": {"this_property": ["Our DFT code, r²SCAN+rVV10 single point with density of states (62 atoms, 48 k-points, 320-point k-mesh for the density of states): 3.2 min on 16 vCPUs (Intel Xeon)."]}}